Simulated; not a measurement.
{"film": "amorphous In–Ga–Zn oxide (In:Ga:Zn = 4:1:1)", "defect": "an oxygen vacancy", "method": "Plane-wave PAW DFT in VASP 6.6.1, with the potentials In_d, Ga_d_GW, Zn, O and H, at 450 eV, in a periodic amorphous cell of about 72 metal atoms, made self-consistent at the one k-point (¼, ¼, ¼). Each run begins with a rough one in PBEsol, which in a charged cell gives a BRMIX warning, as it starts from neutral atoms. Every run is a single point at a structure that r²SCAN relaxed in our DFT code, in a cell that a learned potential had quenched. A defect's structure is a minimum from a search about one site. It needn't be the lowest there, nor its charge the stable one. The cell has one defect for about 100 O, and a uniform background cancels any charge. Its O are matched to the perfect film's by the least movement, which also names any vacant site, and a distance from the defect is from the nearest of that site and its H. r²SCAN and LAK are meta-GGAs, and HSE06 is a screened hybrid. A hyperfine coupling, as ESR or ENDOR sees it, is between the cell's one unpaired electron and a nucleus, with the atoms at rest, scalar relativity and no spin–orbit coupling. It has an isotropic (Fermi contact) part and a dipolar one, and its principal values include both. The core's polarisation is included for O, and left out for the metals. The nuclear g-factors are 5.586 for ¹H, −0.758 for ¹⁷O, 1.231 for ¹¹⁵In, 1.344 for ⁶⁹Ga and 0.350 for ⁶⁷Zn, from PySCF's table. An atom's spin is that within its own sphere, so the atoms' spins add up to less than one, and H's small sphere holds only about 37% of a neutral H atom's. The spread is the share of the atoms over which the spin lies, by the participation ratio of their spins' sizes. The pattern's standard deviation is that in field of all the ESR lines together, resolved splittings included, from the couplings of all the cell's In, Ga and H, taken as those isotopes, over all directions, at a g of 2 and in a much greater field. It isn't one line's width, and where one nucleus gives most of it, ESR may see separate lines. In, Ga and Zn count as bonded to O within 2.65, 2.35 and 2.5 Å, and to H within 2.45, 2.2 and 2.25, and H to O within 1.3.", "film's_making": "The film is modelled by 7 cubic, periodic and stoichiometric cells of 174 atoms, with no surface and no hydrogen of their own. A learned potential cooled each from a melt, at 10 K/ps from 1,900 to 700 K, at no pressure. 1 more of this film's cells was dropped for beginning to crystallise. r²SCAN relaxed the cells to zero pressure, though a cube keeps a shear stress of about 1 GPa, and aged them: it put a vacancy (neutral, and +2) or a proton at each O, or a hydride beside each metal atom, relaxed, undid that and relaxed again, and kept any form that was over 0.04 eV lower with no O–O or metal–metal bond. A wider search can still find lower ones. A sputtered or ALD film isn't made so, and its structure may differ.", "known_errors": "Such a form is almost never the stable one, and many sites have none. Of about 2,100, 99% lay over the mean of the two neighbouring charges in HSE06, and a neutral H atom by 1.7 to 3.2 eV. In eight small radicals in r²SCAN, each element's largest principal values were on average within 3% of those of PySCF with all electrons. In another, whose spin lies in a p orbital of O, r²SCAN's isotropic part there was 50% too large, and HSE06's 4%. At a Zn with spin in its d shell, the core's term that is left out can exceed the isotropic coupling. In six defects' cells in r²SCAN, four k-points moved the largest isotropic coupling by at most 3%, though in three the gap closed, so a larger cell, which wasn't tried, might not hold the electron so. LAK's and HSE06's values are at r²SCAN's structure, and would differ at their own. No second code has repeated a film.", "lab_check": "Against the largest principal values at ten nuclei, of interstitial Zn in ZnSe, H in CaF₂, muonium in MgO and the radicals ZnH, GaO and InO, HSE06's median miss was 5%, with eight within 30%, which passes our bars of 15% and three quarters. r²SCAN's was 5%, and LAK's 6%. But the only Ga and In among them, in GaO and InO, were 46 and 68% too small in HSE06, 30 and 44% in r²SCAN, and 10 and 12% in LAK. We found no measured coupling of a vacancy, or in a film.", "series": "Hyperfine couplings: oxygen vacancies in amorphous In–Ga–Zn oxide (In:Ga:Zn = 4:1:1)", "cell": {"name": "cell 7, site 106", "atoms_with_no_defect": "In48 Ga12 Zn12 O102", "side_Å": 13.24, "film's_density_g/cm³": 6.37}, "charge": "+1", "metals_about_the_vacant_site_in_the_perfect_film": "In3", "atoms_within_4_Å_of_the_defect_or_described_below,_by_their_numbers_in_this_cell,_xyz_in_Å": "the vacant site: 0.00 0.00 0.00; In 16: -1.28 0.23 1.25; In 19: 1.27 1.45 1.17; O 122: 0.58 -0.34 2.52; O 72: -2.67 -0.25 -0.28; In 18: 0.03 -1.91 -1.90; O 115: -0.68 2.35 1.79; O 156: 1.60 2.67 -0.43; O 113: -1.93 -1.55 2.11; O 96: -1.40 -0.78 -2.96; O 93: 3.15 0.43 1.24; O 135: -1.31 -3.21 -0.75; O 98: 1.80 -1.23 -2.88; O 132: -0.54 2.57 -2.53; In 27: -2.92 -2.32 0.43; In 43: -0.26 -2.35 3.08; O 79: 0.82 -3.49 1.63; O 74: -3.03 1.12 2.27; Ga 51: 0.40 3.68 -1.38; O 136: 1.41 -3.47 -1.38; In 32: 2.51 0.10 3.45", "about_this_form": ["In r²SCAN this form's highest filled level lies over the conduction edge or within 0.6 eV of it, so in a larger cell the band may take its electrons."], "electrons": "one more than O²⁻, OH⁻, H⁻ and H₂ need", "spin's_spread": {"r²SCAN": 0.091, "LAK": 0.081, "HSE06": 0.069}, "atom_with_the_most_spin_in_its_sphere": {"r²SCAN": "In 16", "LAK": "In 16", "HSE06": "In 16"}, "nuclei,_which_are_any_H_and_the_atoms_with_the_most_spin_or_contact_density": [{"nucleus": "¹¹⁵In of atom 16", "neighbours": "O at 2.08, 2.12, 2.22, 2.27 and 2.32 Å; nearest metal In at 2.83 Å", "from_the_defect_Å": 1.8, "in_the_perfect_film": "O at 2.09, 2.13, 2.17, 2.19, 2.21 and 2.26 Å; nearest metal Ga at 2.99 Å", "moved_from_there_Å": 0.77, "spin_in_s,_p_and_d": {"r²SCAN": "0.052 0.037 0.006", "LAK": "0.057 0.044 0.004", "HSE06": "0.065 0.040 0.007"}, "isotropic_coupling_MHz": {"r²SCAN": 1594, "LAK": 1669, "HSE06": 1835}, "principal_values_MHz": {"r²SCAN": [1549, 1550, 1682], "LAK": [1617, 1619, 1773], "HSE06": [1784, 1785, 1937]}}, {"nucleus": "¹¹⁵In of atom 19", "neighbours": "O at 2.03, 2.10, 2.14, 2.24 and 2.35 Å; nearest metal In at 2.83 Å", "from_the_defect_Å": 2.26, "in_the_perfect_film": "O at 2.08, 2.09, 2.13, 2.16 and 2.22 Å; nearest metal In at 3.01 Å", "moved_from_there_Å": 0.23, "spin_in_s,_p_and_d": {"r²SCAN": "0.040 0.026 0.007", "LAK": "0.042 0.031 0.007", "HSE06": "0.049 0.029 0.008"}, "isotropic_coupling_MHz": {"r²SCAN": 1235, "LAK": 1195, "HSE06": 1386}, "principal_values_MHz": {"r²SCAN": [1201, 1203, 1301], "LAK": [1156, 1157, 1273], "HSE06": [1347, 1349, 1462]}}, {"nucleus": "¹⁷O of atom 122", "neighbours_(and_how_many_O_each_metal_has)": "In at 2.19 Å (6 O), In at 2.25 Å (6 O), In at 2.32 Å (5 O), In at 2.35 Å (5 O)", "from_the_defect_Å": 2.6, "in_the_perfect_film": "In at 2.08 Å (6 O), In at 2.11 Å (6 O), In at 2.33 Å (5 O)", "moved_from_there_Å": 0.74, "spin_in_s,_p_and_d": {"r²SCAN": "0.010 0.057 0.000", "LAK": "0.010 0.063 0.000", "HSE06": "0.012 0.062 0.000"}, "isotropic_coupling_MHz": {"r²SCAN": -90, "LAK": -93, "HSE06": -103}, "principal_values_MHz": {"r²SCAN": [-79, -79, -112], "LAK": [-82, -82, -115], "HSE06": [-90, -91, -129]}}, {"nucleus": "¹⁷O of atom 115", "neighbours_(and_how_many_O_each_metal_has)": "Ga at 1.86 Å (4 O), Zn at 2.14 Å (5 O), In at 2.24 Å (5 O), In at 2.27 Å (5 O)", "from_the_defect_Å": 3.03, "in_the_perfect_film": "Ga at 1.94 Å (5 O), Zn at 2.03 Å (5 O), In at 2.17 Å (6 O), In at 2.22 Å (5 O)", "moved_from_there_Å": 0.08, "spin_in_s,_p_and_d": {"r²SCAN": "0.009 0.052 0.000", "LAK": "0.009 0.056 0.000", "HSE06": "0.010 0.057 0.000"}, "isotropic_coupling_MHz": {"r²SCAN": -81, "LAK": -82, "HSE06": -91}, "principal_values_MHz": {"r²SCAN": [-70, -71, -101], "LAK": [-72, -72, -102], "HSE06": [-79, -80, -115]}}, {"nucleus": "¹¹⁵In of atom 18", "neighbours": "O at 2.11, 2.13, 2.15, 2.18 and 2.19 Å; nearest metal In at 3.01 Å", "from_the_defect_Å": 2.7, "in_the_perfect_film": "O at 2.12, 2.13, 2.22, 2.23, 2.28 and 2.41 Å; nearest metal In at 3.13 Å", "moved_from_there_Å": 0.59, "spin_in_s,_p_and_d": {"r²SCAN": "0.007 0.005 0.002", "LAK": "0.006 0.004 0.003", "HSE06": "0.007 0.005 0.002"}, "isotropic_coupling_MHz": {"r²SCAN": 203, "LAK": 151, "HSE06": 190}, "principal_values_MHz": {"r²SCAN": [196, 196, 216], "LAK": [144, 144, 166], "HSE06": [183, 183, 205]}}, {"nucleus": "¹¹⁵In of atom 32", "neighbours": "O at 2.17, 2.19, 2.19, 2.27, 2.29 and 2.33 Å; nearest metal Zn at 2.89 Å", "from_the_defect_Å": 4.27, "in_the_perfect_film": "O at 2.08, 2.18, 2.20, 2.20, 2.39 and 2.45 Å; nearest metal Zn at 2.87 Å", "moved_from_there_Å": 0.22, "spin_in_s,_p_and_d": {"r²SCAN": "0.009 0.001 0.000", "LAK": "0.008 0.000 0.000", "HSE06": "0.009 0.001 0.000"}, "isotropic_coupling_MHz": {"r²SCAN": 268, "LAK": 216, "HSE06": 255}, "principal_values_MHz": {"r²SCAN": [266, 266, 270], "LAK": [214, 215, 219], "HSE06": [253, 253, 259]}}], "ESR_pattern's_standard_deviation_mT": {"whole": {"r²SCAN": 212.3, "LAK": 213.9, "HSE06": 239.8}, "without_the_nucleus_that_adds_most": {"r²SCAN": 135.2, "LAK": 127.8, "HSE06": 148.2}}, "run_times": ["r²SCAN single point with spin, and hyperfine couplings, in VASP (173 atoms): 1,612 s on 16 vCPUs (Intel Xeon).", "LAK single point with spin, and hyperfine couplings, in VASP (173 atoms): 1,875 s on 16 vCPUs (Intel Xeon).", "HSE06 single point with spin, and hyperfine couplings, in VASP (173 atoms): 4,403 s on 32 vCPUs (AMD EPYC)."]}